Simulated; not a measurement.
{"formula": "Ba2FeO4", "space_group": "Pnma", "property": "magnetic ground state among collinear orders", "method": {"name": "r²SCAN+U (U = 2.5 eV on Fe)", "program": "dft", "known_error": "On oxides and halides with a U in our tests, it told rightly whether a magnet has a net moment or is an antiferromagnet in 158 of 184, missed measured ordered moments by 0.3 μB on average, and gave an order to 10 of 11 that really have none. Its competing phases and elements may have used any of our builds. Put on one zero, their energies agreed within 0.13 meV per atom in nine of ten, but about one magnetic run in fifty ended in another state."}, "notes": ["The moments are spins alone, and a site's is that within a sphere whose radius is about 0.4 of its atom's shortest bond.", "A label such as O1 counts that element's sites, in the structure's order.", "In our tests on oxides, the gap in r²SCAN with a U missed measured ones by 0.5 eV on average, and was about as often too wide as too narrow."], "caution": "Some of these results are doubtful; see the notes after them.", "structure": {"cell": {"a": 7.663, "b": 5.988, "c": 10.262}, "sites": [["Ba", "4c", 0.0034, 0.25, 0.197], ["Ba", "4c", 0.151, 0.25, 0.5789], ["Fe", "4c", 0.2196, 0.25, 0.9182], ["O", "4c", 0.3302, 0.25, 0.0737], ["O", "4c", 0.4912, 0.25, 0.6124], ["O", "8d", 0.2103, 0.0131, 0.3582]], "relaxed_in": "r²SCAN+U (U = 2.5 eV on Fe)", "starting_structure": "a guess, made by putting other elements into another crystal's structure, and relaxing or resizing it with learned potentials"}, "values": {"magnetic_order": "antiferromagnetic", "kind_of_order_is_decided_in_this_method": true, "net_moment_μB_per_formula_unit": 0.0, "site_moments_μB": {"Fe": [2.99, -2.99], "O1": [0.1, -0.1], "O2": [0.13, -0.13], "O3": [0.11, -0.11]}, "list_of_orders": [{"order": "the ground state's order (spins opposed in half of the Fe–Fe pairs at 4.81 Å and all at 5.16 Å)", "energy_meV_per_magnetic_atom": -6.8}, {"order": "spins opposed in half of the Fe–Fe pairs at 4.81 Å and half at 5.16 Å", "energy_meV_per_magnetic_atom": -6.6}, {"order": "spins opposed in half of the Fe–Fe pairs at 4.81 Å and none at 5.16 Å", "energy_meV_per_magnetic_atom": -5.7}, {"order": "spins opposed in all of the Fe–Fe pairs at 4.81 Å and none at 5.16 Å", "energy_meV_per_magnetic_atom": -4.2}, {"order": "parallel spins", "energy_meV_per_magnetic_atom": 0}]}, "ground_state": {"method": "r²SCAN+U", "program": "dft", "energy_above_hull_meV_per_atom": 39}, "notes_on_the_results": {"notes": ["By their coarse meshes of k-points, the list's energies can be several meV off.", "The crystal lies 39 meV per atom above another structure of this formula, one from our own calculations in space group Cmce.", "Spins are opposed in half of the Fe–Fe pairs at 4.81 Å and in all at 5.16 Å. The spins form (210) layers 1.2 to 2.0 Å apart, two up and two down.", "This is the lowest state found from 11 collinear starts. The list's distances and energies, per Fe, are from rougher runs with fewer k-points, on the structure relaxed from parallel spins. With the full k-points, and relaxed only where that promised a gain, this state lies 6.8 meV per Fe below parallel spins. Relaxing this order promised next to no gain, so its structure is the one to which the parallel start relaxed. In rougher runs, whose k-points may differ, another magnetic order lies only 2.6 meV per Fe above the one that is given, and has a gap in r²SCAN+U that is about 0.3 eV narrower. The list leaves out further states, from −2.4 up.", "The electrons with a U may settle in several states, and this is the lowest that a search found in this cell."]}}